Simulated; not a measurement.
{"formula": "Mg2Rh5ZnB2", "space_group": "P4/mbm", "property": "orbital make-up of the electronic states", "method": {"name": "r²SCAN, with Löwdin's projections of the states", "program": "our DFT code", "known_error": "In our tests on 61 crystals, our DFT code and VASP agreed within 0.05 eV on a centre and 1 point on a share nine times in ten, but another choice of orbitals often changes a share by 10 to 60% of itself, and typically moves a centre by 0.1 eV, or by 0.3 for an early metal's d and 0.7 for a metal's p."}, "notes": ["Our DFT code projects the states on free atoms' orbitals, made orthogonal by Löwdin's method, and our own script averages over energy, so counts and shares are approximate.", "A shell's centre is the mean energy of the middle 80% of its filled states, over all its element's atoms, and its marks are the means around their 10% and 90% points. Its count includes its share of the bonds, so a formally empty shell has one too.", "In our tests against measurement (in arXiv:1505.05245 and arXiv:2007.11150), r²SCAN put the d states of Zn and Cd 1.6 to 3.2 eV too high.", "Energies are from the Fermi level, and states are counted down to −12 eV, or −17 for Zn 3d and B 2p. A shell may have gaps between its marks, so its centre is a mean and needn't be a level. Weight in a distant band can pull a mark far out, and the centre too.", "Densities of states are of both spins, and are converged to about 5%, except beside narrow peaks and in dips. Those at the Fermi level are averaged over about 0.1 eV, so beside a steep edge they take in its tail.", "The rest of the states lies in shells that aren't named, such as most elements' outer s, or in no orbital, as between the atoms. Most metals' empty p shells aren't projected on, so their neighbours' counts and shares take in part of that weight."], "structure": {"cell": {"a": 9.329, "c": 2.907}, "sites": [["Mg", "4g", 0.1761, 0.6761, 0], ["Rh", "2c", 0, 0.5, 0.5], ["Rh", "8j", 0.071, 0.2162, 0.5], ["Zn", "2a", 0, 0, 0], ["B", "4g", 0.3727, 0.8727, 0]], "relaxed_in": "r²SCAN", "starting_structure": "a calculated one from the Materials Cloud three-dimensional crystals database, as copied in the data set Massive Atomic Diversity"}, "values": {"filled_shells": {"Rh 4d": {"electrons_per_atom": 8.5, "centre_eV": -2.67, "lower_mark_eV": -5.4, "upper_mark_eV": -0.9}, "Zn 3d": {"electrons_per_atom": 9.9, "centre_eV": -6.99, "lower_mark_eV": -7.3, "upper_mark_eV": -6.2}, "B 2p": {"electrons_per_atom": 2.5, "centre_eV": -4.52, "lower_mark_eV": -6.4, "upper_mark_eV": -1.5}}, "states_at_the_fermi_level_per_eV_per_atom": 0.3, "mean_states_per_eV_per_atom_in_ranges_from_the_fermi_level": {"−1.5 to 0 eV": 0.89, "−0.3 to 0 eV": 0.32, "0 to 0.3 eV": 0.29, "0 to 1.5 eV": 0.25}, "shares_at_the_fermi_level_percent": {"Rh 4d": 66, "B 2p": 11, "Zn 3d": 1, "the rest": 23}, "states_at_the_fermi_level_per_eV_per_atom_of_its_element": {"Rh 4d": 0.39, "Zn 3d": 0.018, "B 2p": 0.16}}, "ground_state": {"method": "r²SCAN", "program": "our DFT code", "energy_above_hull_meV_per_atom": 0, "magnetic_order": "none"}, "notes_on_the_results": {"notes": ["Within 1.5 eV of the Fermi level the density of states, per eV and atom and averaged over about 0.1 eV, is highest (1.45) at −1.35 eV. Within 1.5 eV of the Fermi level it is lowest (0.17) at +0.85 eV."]}, "run_times": {"this_property": ["Our DFT code, r²SCAN single point with density of states (20 atoms, 192 k-points, 1,127-point k-mesh for the density of states): 33 s on 16 vCPUs (AMD EPYC)."]}}